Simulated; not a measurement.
{"formula": "InGa2N3", "space_group": "Cmc2_1", "property": "point defect", "of": {"defect": "Mg on Ga's site"}, "method": {"name": "r²SCAN supercell at one k-point, searched from several starting structures in PBEsol, relaxed in VASP, given its energies by single points in our DFT code, corrected for its size, and set against HSE06's band edges", "program": "VASP 6.6.1 for the supercells' structures, with our DFT code for their energies, our DFT code for the band edges and the permittivity, and pydefect 0.10.1 for the correction", "known_error": "Twenty-four acceptors' levels were 0.26 eV from measured ones on average, and mostly too deep, and localised holes were up to 0.8 eV too deep; formation energies were 0.5 eV off for Schottky and Frenkel pairs, nearly all in halides, and a like calculation of neutral oxygen vacancies was 0.8 eV off. All those tests but the oxygen vacancies' had VASP's energies for the supercells, and not our DFT code's. The cells weren't relaxed again in our DFT code, which would usually change the energies only slightly."}, "notes": ["Charges from +1 to −1 were calculated, in a supercell of 72 atoms whose images lie 9.9 Å apart. There, at one mean-value k-point, away from Γ, VASP relaxed ten defect structures with PBEsol, and then, with r²SCAN, the best at each charge that the defect held. A relaxation stops, often at its first step in the second functional, once it is predicted to gain under 4 meV more in the first or 8 meV in the second, and that gain is counted. One that runs out of steps may have up to 50 meV left. The size correction (after Kumagai and Oba) uses a static permittivity of 10.6 to 12.0 by axis.", "Only the nearest neighbours are listed, so longer bonds may be left out.", "The remaining notes are on the crystal's structure and ground state.", "The gap in r²SCAN is typically 20 to 30% too narrow, by our tests."], "caution": "Some of these results are doubtful; see the notes after them.", "structure": {"cell": {"a": 9.919, "b": 5.72, "c": 5.335}, "sites": [["In", "4a", 0, 0.1751, 0], ["Ga", "8b", 0.1705, 0.3366, 0.4968], ["N", "4a", 0, 0.1926, 0.5935], ["N", "8b", 0.1804, 0.3467, 0.1304]], "relaxed_in": "r²SCAN", "starting_structure": "a calculated one from the Materials Project"}, "values": {"host_band_gap_eV": 2.16, "stable_charges": [0, -1], "further_charges_may_be_stable": true, "transition_levels": [{"charges": "0/-1", "above_valence_band_eV": null, "below_conduction_band_eV": null}], "formation_energy_with_fermi_level_at_valence_band_top_eV": {"0": 2.0, "-1": 2.14}, "formation_energy_with_fermi_level_in_mid_gap_eV": 1.06, "growth_for_these_energies": {"chemical_potentials_from_elements_at_0_K_eV": {"Mg": -1.4, "Ga": -1.11}, "in_equilibrium_with": ["the phases into which the crystal would decompose, in its place", "elemental In", "solid GaN from the Materials Project", "solid InN from the Materials Project", "solid Mg₃N₂ from the Materials Project"]}, "unpaired_electrons": {"0": 1, "-1": 0}}, "ground_state": {"method": "r²SCAN", "program": "our DFT code", "energy_above_hull_meV_per_atom": 12, "magnetic_order": "none"}, "notes_on_the_results": {"notes": ["Aligned by the mean electrostatic potential, HSE06's valence-band top lies 0.53 eV below r²SCAN's, and its conduction-band bottom 0.23 eV above r²SCAN's, whose gap is 1.40 eV with the supercell's settings. Unless it is said below, a deep level stays put while those edges move, so its depth changes by that edge's shift.", "The formation energies and levels are from single points in our DFT code with r²SCAN, at the same k-point, on the structures that VASP relaxed: the perfect cell's and the defect's at charges of +1, 0 and −1, and also as the trapped hole distorts it. The elements' energies are our DFT code's too, as the chemical potentials are. The structures, the spins and the orbitals that decide which states count are VASP's. So are r²SCAN's own gap and band edges above.", "At the level (0/−1) the hole is localised on a single N (one with 1 Ga, 2 In and 1 Mg neighbours), though it is at the point of spreading. Its energy is taken from the orbital that it empties, in the distorted cell with that orbital filled, since r²SCAN would spread it out, and moves with the valence-band top from r²SCAN to HSE06. In our tests holes that spread this far over their neighbours came out 0.2 to 0.3 eV too deep in a cell of the usual size. So this acceptor may really be shallow. It isn't known whether the defect can turn positive, since no starting structure put a second hole into the first one's distortion.", "At a charge of −1, it has 4 N at 2.03 Å, where Ga had 4 N at 1.95 Å. At a charge of 0 the defect has the localised hole. 38% of its orbital is on one N, with 25% in all on two more N nearby. The first N's bond to Ga, of 1.91 Å, lengthens by 0.05 Å, its bond to Mg, of 2.03 Å, lengthens by 0.16 Å, and its 2 bonds to In, of 2.13 Å, lengthen by between 0.03 and 0.08 Å.", "By these energies the crystal can't form from N₂ at 1000 K and 1 bar (−1.03 eV for N), so, of the growths that its competing phases allow, the one that needs the least of that gas is taken, whether or not it is the best. These energies put the crystal 12 meV per atom above its competing phases of other formulas, which is within the functional's error, so it is taken as level with them, which narrows the chemical potentials' range or fixes them.", "These further numbers aren't settled. The distortion that traps the hole costs 0.66 eV, so that its light would peak at 1.36 eV.", "With the Fermi level less than 0.02 eV below the conduction-band bottom its energy is below zero, so it would form until it had pushed the Fermi level back.", "With two or more holes, this defect may have a lower structure than the search found, since the atoms around it can then bond or move in more ways than were tried. So the values that this is likeliest to change aren't given, and the others are for the structures that were found."]}, "run_times": {"this_property": ["Our DFT code, r²SCAN single point, 6 runs: from 5 s (12 atoms, 72 k-points) to 40 s (72 atoms, 1 k-point, spin-polarised) on 4 vCPUs (Intel Xeon), summing to 2.5 min.", "Our DFT code, HSE06 single point (12 atoms, 90 k-points): 46 s on 16 vCPUs (AMD EPYC).", "Our DFT code, r²SCAN single point with band energies, 2 runs (12 atoms, 150 k-points): 10 s (bands at 4 k-points) and 21 s (bands at 16 k-points) on 4 vCPUs.", "Our DFT code, r²SCAN DFPT Γ-point phonons, permittivity and Born charges with their ground state (12 atoms, 144 k-points, 576-point k-mesh for the density and further k-points of its own for the field's response): 6.2 min on 4 vCPUs (AMD EPYC).", "pydefect, finite-size charge corrections, 13 runs: 2 to 4 s each on 4 vCPUs, summing to 42 s.", "Its runs, timed or not, include those on the perfect crystal, and any on an element, but not those behind its hull of competing phases."]}}